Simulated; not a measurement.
{"formula": "Zr2Au2Ga3", "space_group": "Cmcm", "property": "Mössbauer parameters", "of": {"nucleus": "197Au"}, "method": {"name": "r²SCAN", "program": "dft", "known_error": "Those of linear gold(I) were 11 to 38% too small, and those of square-planar gold(III) up to 1.9 mm/s off, most of all where the measured one is near zero."}, "notes": ["Spin–orbit coupling is left out, which can move the gradients at and beside Au. In our tests it moved some heavy elements' by next to nothing, and Bi's in Bi₂Se₃ by over half.", "The line was fitted to shifts from −1.47 to +2.45 mm/s, so one outside that range may be further off."], "values": {"sites": {"Au": {"isomer_shift_mm_per_s": null, "quadrupole_splitting_mm_per_s": 1.7, "Vzz_1e21_V_per_m2": 15.9, "asymmetry": 0.2, "Vzz_axis": "at 75° to its shortest bond (to Ga)"}}}, "structure": {"cell": {"a": 4.408, "b": 18.898, "c": 6.121}, "sites": [["Zr", "4c", 0, 0.0266, 0.25], ["Zr", "4c", 0, 0.8578, 0.25], ["Au", "8f", 0, 0.2967, 0.0027], ["Ga", "4c", 0, 0.1777, 0.25], ["Ga", "8f", 0, 0.4347, 0.041]], "relaxed_in": "r²SCAN", "starting_structure": "a calculated one from the Alexandria database"}, "ground_state": {"method": "r²SCAN", "program": "dft", "energy_above_hull_meV_per_atom": 101, "magnetic_order": "none"}, "notes_on_the_results": {"notes": ["The parameters are for atoms at rest. Velocities are for the γ ray of 77.3 keV. The splitting has the sign of eQVzz, for the ground level's tabulated quadrupole moment Q of +547 mb (Stone, IAEA, INDC(NDS)-0833, 2021).", "At Au the isomer shift comes out as +3.27 mm/s.", "By Löwdin's projections in the DFT code, Au's d orbitals hold 9.59 electrons, and dxy + dx²−y² − (dxz + dyz)/2 − dz² is −0.04, with z along the axis of Vzz. These counts move charge from anions to cations, so they compare only between sites with like neighbours, and to about 0.03 electron. A positive imbalance makes Vzz more positive, but uneven p orbitals, which aren't counted, often outweigh it.", "The isomer shift is against a source in Pt, from the density at the nucleus by a straight line that is fitted to the measured shifts of 12 sites. It misses those by nearly a fifth of their range, so the shift isn't given as a value."]}, "run_times": {"this_property": ["r²SCAN single point with electric field gradients (14 atoms, 864 k-points): 3.7 min on 4 vCPUs (Intel Xeon).", "r²SCAN single point with electric field gradients on a coarser k-mesh as a check (14 atoms, 360 k-points): 67 s on 4 vCPUs (Intel Xeon).", "r²SCAN single point (14 atoms, 360 k-points): 31 s on 16 vCPUs (Intel Xeon).", "Together these used 27 vCPU-minutes."]}}